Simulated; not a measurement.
{"material": "amorphous SiO₂/largely crystalline HfO₂ with an oxide layer of 75% Tb and 25% Pr", "family": "dipole layers between amorphous silica and largely crystalline hafnia", "design": {"dopant": "Pr", "codopant": "Tb", "share": 75}, "added_cations_1e14_per_cm2": {"Pr": 1.81, "Tb": 5.44}, "method": "Learned potentials made this structure. NEP89 quenched the two films, and PET-MAD relaxed them, and then, with every mass set to 25 u, melted the middle of the stack at 5000 K, held it at 3200 K for 4.5 ps, cooled it to 1400 K in 9 ps and then to 100 K, and relaxed it. r²SCAN in our DFT code at 500 eV (PAW, Γ point, dipole correction) then relaxed it for up to 12 steps, towards 0.12 eV/Å. Atoms tagged 0 stayed where the potentials put them, and those tagged 2 moved as one body. The undoped stacks' and crystalline oxides' values were calculated beforehand in our DFT code, with the same PAW files. A threshold shift is the vacuum step of a blank, which is the same stack with a layer of HfO₂, less this stack's. The learned potential is poor for open 4f shells, so it melted La in place of Pr, and only the DFT relaxation tells the two apart. There Pr is trivalent, with its 4f electrons held in the core, so their levels are left out of the gap. The learned potential is poor for open 4f shells, so it melted Y in place of Tb, and only the DFT relaxation tells the two apart. There Tb is trivalent, with its 4f electrons held in the core, so their levels are left out of the gap.", "check_against_measurements": "This method missed its check: for six elements, differences between mean shifts were 0.32 V off, where 0.25 was allowed and predicting no change gives 0.44. That supports a large change's direction, and not its size. The other quantities are unchecked. No measured shift was compared for Pr. No measured shift was compared for Tb.", "limits": "There is no silicon channel, gate metal or fixed charge, and the layer was put at the interface by hand. The potentials have no explicit long-range electrostatics. PET-MAD's energies favour large dipoles more than r²SCAN's do, so it probably exaggerates differences between layers. The slab's free faces can set its gap. The melt's height is fixed by an assumed volume for each oxide, which the added thickness mostly repeats.", "note": "This is one small glass. Its step scatters from glass to glass by 0.6 to 1.2 V, depending on the layer, so only the mean of many is a prediction. A state's shares are as our DFT code divides it among the atoms, and another division would give other shares.", "caution": "Some of these results are doubtful; see the notes after them.", "zero_of_the_shifts": "The blank only adds HfO₂ to HfO₂, which should shift nothing, yet its vacuum step lies 0.26 ± 0.05 V from that of the stack with no layer, for an unknown cause. So the zero of these shifts is unsure by about that much, and those from the blank were mostly more negative than the measured ones.", "threshold_shift_of_all_cells_V": {"mean": -0.464, "standard_error": 0.074, "cells": 128, "mean_from_the_stack_with_no_layer": -0.199}, "r2SCAN": {"vacuum_step_hafnia_less_silica_eV": -1.212, "slab_gap_eV": 4.576, "highest_filled_state_shares": {"Si": 0.0, "O": 0.95, "Hf": 0.04, "Tb": 0.0, "Pr": 0.0}, "lowest_empty_state_shares": {"Si": 0.0, "O": 0.4, "Hf": 0.59, "Tb": 0.01, "Pr": 0.0}, "threshold_shift_V": -0.7, "largest_force_left_eV_per_angstrom": 1.125, "dopants": {"Pr": {"effective_coordination_number": 5.87, "oxygen_bond_angstrom": 2.432, "share_of_its_oxygens_on_Si": 0.25, "share_of_its_oxygens_on_Hf": 0.67}, "Tb": {"effective_coordination_number": 5.32, "oxygen_bond_angstrom": 2.289, "share_of_its_oxygens_on_Si": 0.75, "share_of_its_oxygens_on_Hf": 0.29}}, "Si_O_Si_bridges": 40, "oxygens_on_one_Si": 16, "O_O_bonds": 0}, "structure_from_the_learned_potentials": {"cell_angstrom": [10.5, 10.5, 29.0], "elements": "Si Si O O O O Si Si O Si Si Si O O Si O O O O O Si Si Si O Si Si O O Si Si O Si O O O O O Si Si O O O O O O O O O O O Si O Si O O O Si O O O Si O O O O O O O O Si Si O O O O O O O O Hf Hf O Hf Hf O O Hf O O Hf Hf O O O Hf O O O O O O O Hf O O Hf Hf Hf Hf O O Hf Hf O O O Hf Hf O O O O O O Hf O O Hf Hf O O O O Hf O O Hf O O O Hf O Hf O Tb O Tb Pr Tb O O O Pr Tb O O O O Tb Tb O O O O", "tags": "01010001011101111101010101100000111011110001101110110101101000011001101012222211222222211221121212121111111222211221222111212212121221111122111111111111111111111111", "positions_angstrom": [[0.085, 1.847, 6.114], [1.1, 8.236, 9.174], [5.733, 1.923, 8.776], [1.588, 8.939, 10.531], [9.48, 2.924, 5.482], [9.494, 8.159, 6.054], [8.336, 3.964, 6.109], [9.824, 0.414, 13.054], [6.788, 7.422, 5.824], [2.634, 4.06, 10.733], [6.864, 1.218, 9.663], [2.896, 2.571, 13.328], [6.843, 3.628, 5.535], [8.214, 7.495, 18.253], [6.122, 8.704, 10.347], [3.493, 5.212, 11.505], [7.607, 7.81, 10.508], [4.458, 6.406, 13.752], [8.656, 5.58, 6.005], [10.204, 8.052, 12.384], [0.212, 9.227, 6.405], [10.259, 4.626, 10.735], [4.4, 2.756, 8.381], [6.922, 1.313, 13.776], [8.275, 7.118, 6.486], [8.732, 7.01, 9.574], [10.279, 7.425, 9.571], [4.267, 8.167, 5.042], [3.259, 9.254, 5.793], [3.869, 7.798, 8.161], [1.657, 8.867, 5.681], [5.261, 3.991, 5.796], [8.792, 0.924, 11.918], [6.537, 8.422, 14.54], [5.449, 10.456, 15.734], [4.216, 2.88, 5.171], [2.352, 2.854, 11.821], [7.162, 4.646, 13.392], [6.509, 9.243, 15.965], [3.553, 3.39, 9.587], [1.594, 2.156, 5.565], [10.28, 0.24, 5.918], [2.362, 7.375, 8.589], [4.945, 8.035, 9.417], [6.012, 4.89, 12.26], [8.092, 7.309, 8.106], [8.31, 1.489, 9.013], [1.834, 3.005, 14.465], [6.631, 1.91, 11.132], [3.715, 9.208, 7.363], [7.574, 1.882, 12.441], [0.714, 10.48, 12.406], [5.203, 6.975, 5.721], [10.419, 4.607, 12.306], [8.313, 3.641, 7.69], [7.928, 6.033, 13.722], [1.046, 8.897, 12.075], [0.012, 2.103, 7.715], [8.957, 5.55, 10.235], [4.516, 6.73, 7.161], [3.172, 1.799, 5.842], [5.078, 5.465, 5.096], [3.427, 1.845, 7.453], [1.306, 4.788, 10.145], [9.832, 3.247, 9.998], [3.462, 0.288, 5.285], [4.916, 3.97, 7.408], [6.586, 10.116, 9.703], [6.482, 4.221, 14.825], [9.313, 2.744, 8.583], [4.482, 5.14, 12.773], [0.502, 9.185, 8.023], [7.76, 9.592, 19.782], [4.26, 4.283, 22.145], [1.784, 2.527, 23.903], [4.593, 6.032, 23.956], [9.842, 2.525, 23.957], [1.784, 6.03, 23.903], [5.741, 2.854, 19.546], [9.601, 5.978, 18.667], [3.15, 9.529, 22.43], [7.033, 9.531, 23.901], [5.738, 7.778, 23.531], [0.486, 4.274, 23.532], [4.26, 0.78, 22.146], [1.732, 7.78, 21.944], [0.485, 7.776, 23.531], [5.858, 8.099, 16.919], [4.039, 2.636, 16.672], [0.488, 0.775, 23.532], [8.401, 9.528, 22.429], [0.922, 5.525, 15.348], [2.643, 7.552, 18.141], [9.512, 0.777, 22.145], [3.997, 2.252, 18.644], [6.983, 7.776, 21.944], [2.955, 6.056, 20.324], [1.784, 9.528, 23.903], [0.146, 9.258, 19.884], [7.034, 6.031, 23.904], [0.409, 6.018, 20.154], [2.664, 9.518, 20.261], [7.075, 4.265, 19.858], [7.82, 1.598, 17.719], [9.964, 2.545, 16.369], [1.552, 7.784, 19.831], [1.619, 4.252, 19.875], [3.149, 6.032, 22.43], [5.735, 0.778, 23.532], [4.592, 9.528, 23.956], [7.03, 2.528, 23.901], [1.234, 0.626, 19.848], [9.47, 9.18, 18.171], [9.843, 6.026, 23.954], [1.733, 4.279, 21.946], [3.239, 8.748, 15.517], [8.399, 2.526, 22.431], [8.4, 6.026, 22.429], [4.59, 2.532, 23.958], [10.026, 0.683, 18.545], [0.021, 9.792, 16.426], [5.213, 0.568, 18.75], [9.51, 4.274, 22.146], [8.247, 2.531, 20.248], [3.15, 2.531, 22.429], [6.982, 0.778, 21.945], [3.137, 4.266, 18.515], [5.735, 4.28, 23.533], [9.273, 0.692, 15.843], [6.98, 4.28, 21.947], [8.207, 6.045, 20.345], [1.733, 0.781, 21.945], [9.511, 7.777, 22.142], [6.838, 7.677, 19.738], [8.348, 4.385, 18.283], [5.985, 5.741, 19.084], [7.006, 1.025, 19.437], [2.447, 0.918, 18.305], [4.261, 7.78, 22.143], [9.842, 9.526, 23.956], [9.583, 2.693, 18.326], [4.087, 5.734, 16.621], [4.094, 6.216, 18.604], [2.919, 2.537, 20.366], [4.225, 9.327, 13.688], [0.438, 2.589, 19.91], [5.357, 2.135, 15.025], [3.859, 9.499, 17.68], [5.784, 6.359, 15.465], [4.105, 3.719, 13.598], [4.972, 8.01, 19.373], [0.179, 7.542, 17.921], [1.248, 7.84, 15.333], [8.028, 8.099, 12.878], [8.1, 3.413, 12.861], [0.467, 4.436, 18.101], [2.257, 8.512, 13.071], [3.706, 1.192, 13.64], [2.424, 4.267, 16.351], [10.318, 3.887, 14.272], [5.802, 8.823, 11.922], [7.932, 9.729, 16.586], [9.986, 1.62, 14.11], [9.078, 9.841, 14.043]]}, "structure_after_r2SCAN": {"cell_angstrom": [10.5, 10.5, 29.0], "elements": "Si Si O O O O Si Si O Si Si Si O O Si O O O O O Si Si Si O Si Si O O Si Si O Si O O O O O Si Si O O O O O O O O O O O Si O Si O O O Si O O O Si O O O O O O O O Si Si O O O O O O O O Hf Hf O Hf Hf O O Hf O O Hf Hf O O O Hf O O O O O O O Hf O O Hf Hf Hf Hf O O Hf Hf O O O Hf Hf O O O O O O Hf O O Hf Hf O O O O Hf O O Hf O O O Hf O Hf O Tb O Tb Pr Tb O O O Pr Tb O O O O Tb Tb O O O O", "tags": "01010001011101111101010101100000111011110001101110110101101000011001101012222211222222211221121212121111111222211221222111212212121221111122111111111111111111111111", "positions_angstrom": [[0.085, 1.847, 6.114], [1.098, 8.219, 9.178], [5.733, 1.923, 8.776], [1.68, 8.808, 10.556], [9.48, 2.924, 5.482], [9.494, 8.159, 6.054], [8.336, 3.964, 6.109], [9.87, 0.65, 12.782], [6.788, 7.422, 5.824], [2.618, 4.159, 10.658], [6.849, 1.295, 9.731], [2.856, 2.766, 13.289], [6.843, 3.628, 5.535], [7.941, 7.758, 18.013], [6.102, 8.744, 10.366], [3.517, 5.326, 11.361], [7.584, 7.856, 10.506], [4.239, 6.576, 13.666], [8.656, 5.58, 6.005], [10.165, 8.111, 12.361], [0.212, 9.227, 6.405], [10.266, 4.705, 10.627], [4.4, 2.756, 8.381], [6.945, 1.516, 13.807], [8.275, 7.118, 6.486], [8.702, 7.037, 9.574], [10.244, 7.469, 9.593], [4.267, 8.167, 5.042], [3.259, 9.254, 5.793], [3.869, 7.798, 8.161], [1.657, 8.867, 5.681], [5.261, 3.991, 5.796], [8.83, 1.444, 11.848], [6.399, 8.652, 14.616], [5.278, 10.771, 15.708], [4.216, 2.88, 5.171], [2.271, 3.026, 11.8], [7.079, 4.98, 13.488], [6.367, 9.603, 15.959], [3.544, 3.395, 9.575], [1.594, 2.156, 5.565], [10.28, 0.24, 5.918], [2.362, 7.375, 8.589], [4.954, 8.077, 9.405], [6.013, 5.25, 12.282], [8.092, 7.309, 8.106], [8.3, 1.526, 9.078], [1.819, 3.222, 14.437], [6.556, 2.072, 11.165], [3.715, 9.208, 7.363], [7.509, 2.157, 12.466], [0.574, 10.565, 11.942], [5.203, 6.975, 5.721], [10.404, 4.715, 12.188], [8.313, 3.641, 7.69], [8.058, 6.223, 13.771], [0.984, 8.964, 12.036], [0.012, 2.103, 7.715], [8.915, 5.554, 10.154], [4.516, 6.73, 7.161], [3.172, 1.799, 5.842], [5.078, 5.465, 5.096], [3.427, 1.845, 7.453], [1.312, 4.902, 10.039], [9.899, 3.293, 9.946], [3.462, 0.288, 5.285], [4.916, 3.97, 7.408], [6.583, 10.194, 9.826], [6.271, 4.657, 14.872], [9.313, 2.744, 8.583], [4.429, 5.326, 12.689], [0.502, 9.185, 8.023], [7.289, 9.824, 19.742], [3.709, 4.541, 21.967], [1.233, 2.785, 23.725], [4.042, 6.29, 23.778], [9.292, 2.783, 23.779], [1.233, 6.288, 23.725], [5.184, 3.127, 19.648], [9.151, 6.162, 18.492], [2.599, 9.787, 22.252], [6.482, 9.789, 23.723], [5.187, 8.036, 23.353], [-0.065, 4.533, 23.354], [3.709, 1.038, 21.968], [1.182, 8.038, 21.766], [-0.066, 8.034, 23.353], [5.828, 8.617, 17.157], [3.957, 2.956, 16.662], [-0.062, 1.034, 23.354], [7.85, 9.786, 22.251], [0.727, 5.67, 15.206], [2.256, 7.846, 17.959], [8.962, 1.035, 21.967], [3.605, 2.482, 18.578], [6.432, 8.034, 21.766], [2.401, 6.314, 20.161], [1.233, 9.786, 23.725], [-0.272, 9.592, 19.593], [6.483, 6.289, 23.726], [-0.109, 6.216, 20.013], [2.205, 9.767, 20.072], [6.577, 4.518, 19.658], [7.182, 1.897, 17.867], [9.28, 2.77, 16.029], [1.084, 8.024, 19.64], [1.042, 4.417, 19.692], [2.598, 6.29, 22.252], [5.184, 1.036, 23.354], [4.041, 9.786, 23.778], [6.48, 2.786, 23.723], [0.859, 0.905, 19.582], [9.256, 9.344, 17.815], [9.292, 6.284, 23.776], [1.182, 4.537, 21.768], [3.662, 8.488, 15.454], [7.848, 2.784, 22.253], [7.849, 6.285, 22.251], [4.039, 2.79, 23.78], [9.742, 0.896, 17.889], [-0.002, 9.691, 16.126], [4.715, 0.785, 18.84], [8.959, 4.532, 21.968], [7.756, 2.838, 20.154], [2.599, 2.789, 22.251], [6.432, 1.036, 21.767], [2.669, 4.467, 18.458], [5.184, 4.538, 23.355], [9.398, 0.779, 15.5], [6.429, 4.538, 21.769], [7.652, 6.321, 20.128], [1.182, 1.039, 21.767], [8.96, 8.036, 21.964], [6.422, 7.972, 19.393], [7.865, 4.608, 18.094], [5.556, 5.956, 18.654], [6.471, 1.248, 19.548], [2.094, 1.144, 18.04], [3.71, 8.039, 21.965], [9.292, 9.784, 23.778], [8.974, 2.837, 18.033], [3.565, 6.039, 16.527], [3.608, 6.424, 18.537], [2.299, 2.675, 20.181], [4.21, 9.586, 13.609], [-0.142, 2.732, 19.63], [5.329, 2.434, 15.052], [3.609, 9.715, 17.613], [5.323, 6.769, 15.535], [4.111, 3.874, 13.47], [4.475, 8.158, 19.296], [-0.117, 7.654, 17.817], [1.428, 7.824, 15.379], [7.998, 8.223, 12.881], [7.957, 3.68, 12.971], [-0.018, 4.611, 17.904], [2.114, 8.842, 13.203], [3.647, 1.392, 13.648], [2.15, 4.399, 16.264], [10.184, 4.052, 14.144], [5.761, 8.848, 11.94], [7.864, 10.134, 16.34], [10.373, 1.677, 13.935], [9.005, 10.116, 13.729]]}, "notes_on_the_results": {"known_limit": "Where our DFT code holds a lanthanide's 4f shell in the core, it uses pslibrary's PAW files with an added f projector. That projector was set by agreement with VASP, so a repeat in VASP isn't wholly independent. "}, "run_times": ["melt and quench of 2 cells with the learned potential PET-MAD, 64 runs (164 atoms): 2,642 to 5,636 s each on 4 vCPUs (AMD EPYC, Intel Xeon).", "r²SCAN relaxation in our DFT code, 128 runs (164 atoms): 145 to 1,518 s each on 16 vCPUs (AMD EPYC, Intel Xeon).", "HSE06 single point in our DFT code, 4 runs (164 atoms): 459 to 726 s each on 16 vCPUs (AMD EPYC)."]}